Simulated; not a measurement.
{"formula": "BaO", "space_group": "Fm-3m", "property": "the gap, split-off energies, and Rashba and valley splittings of an insulator", "method": {"name": "a study of the band edges with spin–orbit coupling, starting from the crystal as relaxed in r²SCAN", "program": "dft", "settings": {"functional": "r2SCAN"}, "run_in": "r²SCAN with spin–orbit coupling", "as_run": ["The DFT code calculated the crystal again in r²SCAN with spin–orbit coupling, self-consistently and with no atom moved."], "in_general": "The DFT code finds the band edges self-consistently with spin–orbit coupling, on the ground state's structure. A Rashba or other linear coefficient is half the slope at which the spins' branches part, from where time reversal joins them. In r²SCAN, split-off energies lie typically 5% under the measurements in Carrier and Wei (arXiv:cond-mat/0403409). One giant Rashba splitting matches Sakano's photoemission (arXiv:1205.3005). The gaps are too narrow. The DFT code gives the levels and spins. Our own scripts take their differences and slopes, and take the crystal field out of a split-off energy by Hopfield's model."}, "notes": ["The DFT code calculated the crystal again in r²SCAN with spin–orbit coupling, self-consistently and with no atom moved.", "The crystal has an inversion, which with time reversal keeps every level twofold, so no band's spins are split."], "values": {"band_gap_with_spin–orbit_coupling_in_r²SCAN_in_eV": 2.34, "split-off_energy_of_the_valence_edge_in_r²SCAN_in_eV": 0.241, "spin_splitting_at_the_valence_edge_in_r²SCAN_in_meV": 0, "linear_coefficient_of_the_valence_edge's_spin_splitting_in_r²SCAN_in_eV_Å": 0, "share_of_Rashba's_pattern_in_the_valence_edge's_spins_in_r²SCAN_in_%": 0, "share_of_the_valence_edge's_spins_on_one_axis_in_r²SCAN_in_%": null, "overall_share_of_the_valence_edge's_spins_on_one_axis_in_r²SCAN_in_%": null, "split-off_energy_of_the_conduction_edge_in_r²SCAN_in_eV": null, "spin_splitting_at_the_conduction_edge_in_r²SCAN_in_meV": 0, "linear_coefficient_of_the_conduction_edge's_spin_splitting_in_r²SCAN_in_eV_Å": 0, "share_of_Rashba's_pattern_in_the_conduction_edge's_spins_in_r²SCAN_in_%": 0, "share_of_the_conduction_edge's_spins_on_one_axis_in_r²SCAN_in_%": null, "overall_share_of_the_conduction_edge's_spins_on_one_axis_in_r²SCAN_in_%": null, "valley_splitting_of_the_valence_edge_in_r²SCAN_in_meV": 0}, "structure": {"cell": {"a": 5.544}, "sites": [["Ba", "4a", 0, 0, 0], ["O", "4b", 0.5, 0.5, 0.5]], "relaxed_in": "r²SCAN", "starting_structure": "a measured one from the Crystallography Open Database"}, "notes_on_the_results": {"notes": ["Band gap with the coupling: 2.34 eV, direct, at X, against 2.38 eV without it.", "Without the coupling, the valence edge at X has three levels within 231 meV. With it, the second pair of levels there lies 194 meV lower than the first, and the third 389 meV lower. That fits one threefold level which the crystal field has split, with a split-off energy of 241 meV, though the levels' orbitals weren't examined.", "Without the coupling, the conduction edge isn't a threefold level that lies clear of the other bands, so it gets no split-off energy."]}, "run_times": {"this_calculation": ["r²SCAN+SOC single point with band energies (2 atoms, 6×6×6 k-mesh, with a search for the band edges over many further k-points): 4 s on 4 vCPUs (Intel Xeon)."]}}